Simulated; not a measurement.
{"series": "Ions by the loss of H from SiH₃₋ₙ(NEt2)ₙ, in the gas", "what_changes": "the number of H ligands that NEt2 replaces, n", "about": "These values are gathered from the members' own records, and the series may have further members that aren't given here. A pair of members is compared in the methods that have both. The methods disagree on it if two put it in opposite orders, each by more than any stated margin, and it's otherwise too close to tell if one is within that margin. Signs are counted likewise. A percentage is null where the mean size is within the margin. Agreement between methods doesn't show that they're right.", "quantities": [{"quantity": "the threshold at 0 K of dissociative attachment, with the electron on what is lost, in eV", "methods_and_checks": ["A threshold is the least energy that an electron has to bring for the parts at rest, with no barrier or resonance calculated, and a negative one means that the step gives out energy. Single points in PySCF, in a triple-zeta basis with diffuse functions (quadruple zeta for CCSD(T)), on ωB97X-D3(BJ) structures, with a shared spin–orbit shift and, unless the value is vertical, zero-point energy. A member may never have been made. Each ion has the lowest form that any start reached. Other isomers weren't searched for, and may lie lower. Thresholds of attachment aren't checked against measurements."], "members": [{"member": "e⁻ + SiH3 → SiH2 + H⁻", "ωB97M-V": 2.05, "PBE0-D3(BJ)": 2.45, "r²SCAN-D4": 2.54, "B2GP-PLYP-D3(BJ)": 2.44, "CCSD(T)": 2.21}, {"member": "e⁻ + SiH2(NEt2) → SiH(NEt2) + H⁻", "ωB97M-V": 1.27, "PBE0-D3(BJ)": 1.63, "r²SCAN-D4": 1.67, "B2GP-PLYP-D3(BJ)": 1.61, "CCSD(T)": 1.37}, {"member": "e⁻ + SiH(NEt2)2 → Si(NEt2)2 + H⁻", "ωB97M-V": 1.02, "PBE0-D3(BJ)": 1.38, "r²SCAN-D4": 1.41, "B2GP-PLYP-D3(BJ)": 1.37}], "agreement": {"margin": 0.05, "all methods": {"on_each_member's_sign": {"agree": 3, "disagree": 0}, "on_each_pair's_order": {"agree": 3, "disagree": 0}}, "PBE0-D3(BJ) against ωB97M-V": {"on_each_member's_sign": {"agree": 3, "disagree": 0}, "on_each_pair's_order": {"agree": 3, "disagree": 0}, "mean_difference": 0.373, "mean_absolute_difference_as_percent_of_the_mean_size": 25.8, "mean_absolute_difference_in_changes_between_members_as_percent_of_their_mean_size": 3.9}, "r²SCAN-D4 against ωB97M-V": {"on_each_member's_sign": {"agree": 3, "disagree": 0}, "on_each_pair's_order": {"agree": 3, "disagree": 0}, "mean_difference": 0.427, "mean_absolute_difference_as_percent_of_the_mean_size": 29.5, "mean_absolute_difference_in_changes_between_members_as_percent_of_their_mean_size": 9.7}, "B2GP-PLYP-D3(BJ) against ωB97M-V": {"on_each_member's_sign": {"agree": 3, "disagree": 0}, "on_each_pair's_order": {"agree": 3, "disagree": 0}, "mean_difference": 0.36, "mean_absolute_difference_as_percent_of_the_mean_size": 24.9, "mean_absolute_difference_in_changes_between_members_as_percent_of_their_mean_size": 4.9}, "CCSD(T) against ωB97M-V": {"on_each_member's_sign": {"agree": 2, "disagree": 0}, "on_each_pair's_order": {"agree": 1, "disagree": 0}, "mean_difference": 0.13, "mean_absolute_difference_as_percent_of_the_mean_size": 7.8, "mean_absolute_difference_in_changes_between_members_as_percent_of_their_mean_size": 7.7}}}, {"quantity": "the threshold at 0 K of dissociative ionisation, in eV", "methods_and_checks": ["A threshold is the least energy that an electron has to bring for the parts at rest, with no barrier or resonance calculated, and a negative one means that the step gives out energy. Single points in PySCF, in a triple-zeta basis with diffuse functions (quadruple zeta for CCSD(T)), on ωB97X-D3(BJ) structures, with a shared spin–orbit shift and, unless the value is vertical, zero-point energy. A member may never have been made. Each ion has the lowest form that any start reached. Other isomers weren't searched for, and may lie lower. The check that follows covers only the members that are marked as within it. On 16 measured thresholds of dissociative ionisation (of halomethanes, three hydrides and three carbonyls), ωB97M-V is off by a mean of 0.25 eV (2.1%), which passes the limit of 3% that was set beforehand, as do its trends."], "members": [{"member": "e⁻ + SiH3 → SiH2⁺ + H + 2 e⁻", "ωB97M-V": 11.86, "PBE0-D3(BJ)": 11.96, "r²SCAN-D4": 12.09, "B2GP-PLYP-D3(BJ)": 11.85, "CCSD(T)": 12.03}, {"member": "e⁻ + SiH2(NEt2) → SiH(NEt2)⁺ + H + 2 e⁻", "ωB97M-V": 9.89, "PBE0-D3(BJ)": 9.86, "r²SCAN-D4": 9.88, "B2GP-PLYP-D3(BJ)": 9.82, "CCSD(T)": 9.96}, {"member": "e⁻ + SiH(NEt2)2 → Si(NEt2)2⁺ + H + 2 e⁻", "ωB97M-V": 8.97, "PBE0-D3(BJ)": 8.9, "r²SCAN-D4": 8.92, "B2GP-PLYP-D3(BJ)": 8.91}], "agreement": {"margin": 0.05, "all methods": {"on_each_member's_sign": {"agree": 3, "disagree": 0}, "on_each_pair's_order": {"agree": 3, "disagree": 0}}, "PBE0-D3(BJ) against ωB97M-V": {"on_each_member's_sign": {"agree": 3, "disagree": 0}, "on_each_pair's_order": {"agree": 3, "disagree": 0}, "mean_difference": 0.0, "mean_absolute_difference_as_percent_of_the_mean_size": 0.7, "mean_absolute_difference_in_changes_between_members_as_percent_of_their_mean_size": 5.9}, "r²SCAN-D4 against ωB97M-V": {"on_each_member's_sign": {"agree": 3, "disagree": 0}, "on_each_pair's_order": {"agree": 3, "disagree": 0}, "mean_difference": 0.0567, "mean_absolute_difference_as_percent_of_the_mean_size": 0.9, "mean_absolute_difference_in_changes_between_members_as_percent_of_their_mean_size": 9.7}, "B2GP-PLYP-D3(BJ) against ωB97M-V": {"on_each_member's_sign": {"agree": 3, "disagree": 0}, "on_each_pair's_order": {"agree": 3, "disagree": 0}, "mean_difference": -0.0467, "mean_absolute_difference_as_percent_of_the_mean_size": 0.5, "mean_absolute_difference_in_changes_between_members_as_percent_of_their_mean_size": 2.1}, "CCSD(T) against ωB97M-V": {"on_each_member's_sign": {"agree": 2, "disagree": 0}, "on_each_pair's_order": {"agree": 1, "disagree": 0}, "mean_difference": 0.12, "mean_absolute_difference_as_percent_of_the_mean_size": 1.1, "mean_absolute_difference_in_changes_between_members_as_percent_of_their_mean_size": 5.1}}}, {"quantity": "the threshold at 0 K of dissociative attachment, with the electron on what remains, in eV", "methods_and_checks": ["A threshold is the least energy that an electron has to bring for the parts at rest, with no barrier or resonance calculated, and a negative one means that the step gives out energy. Single points in PySCF, in a triple-zeta basis with diffuse functions (quadruple zeta for CCSD(T)), on ωB97X-D3(BJ) structures, with a shared spin–orbit shift and, unless the value is vertical, zero-point energy. A member may never have been made. Each ion has the lowest form that any start reached. Other isomers weren't searched for, and may lie lower. Thresholds of attachment aren't checked against measurements."], "members": [{"member": "e⁻ + SiH3 → SiH2⁻ + H", "ωB97M-V": 1.84, "PBE0-D3(BJ)": 1.79, "r²SCAN-D4": 1.84, "B2GP-PLYP-D3(BJ)": 1.92, "CCSD(T)": 1.86}, {"member": "e⁻ + SiH2(NEt2) → SiH(NEt2)⁻ + H", "ωB97M-V": 2.03, "PBE0-D3(BJ)": 2.01, "r²SCAN-D4": 2.06, "B2GP-PLYP-D3(BJ)": 2.1, "CCSD(T)": 2.02}], "agreement": {"margin": 0.05, "all methods": {"on_each_member's_sign": {"agree": 2, "disagree": 0}, "on_each_pair's_order": {"agree": 1, "disagree": 0}}, "PBE0-D3(BJ) against ωB97M-V": {"on_each_member's_sign": {"agree": 2, "disagree": 0}, "on_each_pair's_order": {"agree": 1, "disagree": 0}, "mean_difference": -0.035, "mean_absolute_difference_as_percent_of_the_mean_size": 1.8, "mean_absolute_difference_in_changes_between_members_as_percent_of_their_mean_size": 15.8}, "r²SCAN-D4 against ωB97M-V": {"on_each_member's_sign": {"agree": 2, "disagree": 0}, "on_each_pair's_order": {"agree": 1, "disagree": 0}, "mean_difference": 0.015, "mean_absolute_difference_as_percent_of_the_mean_size": 0.8, "mean_absolute_difference_in_changes_between_members_as_percent_of_their_mean_size": 15.8}, "B2GP-PLYP-D3(BJ) against ωB97M-V": {"on_each_member's_sign": {"agree": 2, "disagree": 0}, "on_each_pair's_order": {"agree": 1, "disagree": 0}, "mean_difference": 0.075, "mean_absolute_difference_as_percent_of_the_mean_size": 3.9, "mean_absolute_difference_in_changes_between_members_as_percent_of_their_mean_size": 5.3}, "CCSD(T) against ωB97M-V": {"on_each_member's_sign": {"agree": 2, "disagree": 0}, "on_each_pair's_order": {"agree": 1, "disagree": 0}, "mean_difference": 0.005, "mean_absolute_difference_as_percent_of_the_mean_size": 0.8, "mean_absolute_difference_in_changes_between_members_as_percent_of_their_mean_size": 15.8}}}]}